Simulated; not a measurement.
{"formula": "TiFeAl", "space_group": "Cmcm", "property": "magnetic moments under pressure", "method": {"name": "r²SCAN, from cells of slightly less and more volume with the shape and atoms relaxed, at 0 K", "program": "dft", "known_error": "In our tests of r²SCAN on three strongly magnetic metals, the net moment's fall with pressure was within 12% of the measured one in two of them, but three times too small in YFe₂, and in 29 crystals whose d ln m/d ln V was 1 or more, another meta-GGA found no magnetic order in half, and typically differed by a factor of two in the rest."}, "notes": ["The remaining notes are on the crystal's structure and ground state.", "r²SCAN puts the magnetic metals Cr, Fe and Co too low in energy beside many of their compounds, so one that has been made can seem unstable, most of all where that element is among its competing phases.", "r²SCAN can give a metal moments that are too large, or that the real one lacks, and can choose the wrong order."], "caution": "The crystal's structure or ground state is in some doubt; see the notes after the results.", "structure": {"cell": {"a": 4.178, "b": 9.861, "c": 4.163}, "sites": [["Ti", "4c", 0, 0.1023, 0.25], ["Fe", "4c", 0, 0.7583, 0.25], ["Al", "4c", 0, 0.4018, 0.25]], "relaxed_in": "r²SCAN", "starting_structure": "a calculated one from the Alexandria database"}, "values": {"log_moment_slope_with_log_volume": 2.18, "hydrostatic_bulk_modulus_GPa": 111}, "ground_state": {"method": "r²SCAN", "program": "dft", "energy_above_hull_meV_per_atom": 42, "magnetic_order": "ferrimagnetic", "kind_of_order_is_decided_in_this_method": false}, "notes_on_the_results": {"notes": ["With 2% less and more volume (steps of 0.02 in ln V), and the shape and atoms relaxed, in the same magnetic order, the pressure changes by +2.29 and −2.16 GPa, which is a bulk modulus of 111 GPa. Each 1% of volume changes a by 0.23%, b by 0.49% and c by 0.28%.", "The integral of the spin density's size, which is 1.11 μB per atom, changes by −4.55% when squeezed and by +4.16% when stretched, so d ln m/d ln V is 2.18. The net moment changes by −0.045 and +0.033 μB per formula unit.", "The remaining notes are on the crystal's structure and ground state.", "Another structure of this formula, one from the Materials Project in space group Amm2, lies 18 meV per atom below the crystal.", "The magnetic order is undecided, since the lowest states are too close to rank with confidence."]}, "run_times": {"this_property": ["r²SCAN relaxation in a fixed cell, 8 runs (6 atoms, 1,008 k-points, spin-polarised): from 6 s (1 step) to 47 s (3 steps) on 16 vCPUs, summing to 2.2 min."]}}